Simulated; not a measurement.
{"formula": "RbScSiSe4", "space_group": "P2_1/m", "property": "electric field gradients and quadrupole couplings", "method": {"name": "r²SCAN+rVV10", "program": "dft", "known_error": "In our tests on 74 crystals, 83 quadrupole couplings of various elements lay typically 10% from the measured ones, and within 25% four times in five, though small ones can be far off."}, "notes": ["The gradients are for atoms at rest. Vzz is the tensor's principal value of largest size. A coupling is the size of eQVzz/h, for the isotope's tabulated quadrupole moment Q (Stone, IAEA, INDC(NDS)-0833, 2021). A site's number counts its element's sites in the structure's order.", "The remaining notes are on the crystal's structure and ground state.", "The gap in r²SCAN+rVV10 is typically 20 to 30% too narrow, by our tests."], "caution": "Some of these results are doubtful; see the notes after them.", "structure": {"cell": {"a": 6.389, "b": 6.889, "c": 9.141, "beta": 109.14}, "sites": [["Rb", "2e", 0.2392, 0.25, 0.054], ["Sc", "2e", 0.224, 0.25, 0.5493], ["Si", "2e", 0.7763, 0.25, 0.6615], ["Se", "2e", 0.5424, 0.25, 0.4187], ["Se", "2e", 0.5792, 0.25, 0.8238], ["Se", "4f", 0.0177, 0.504, 0.698]], "relaxed_in": "r²SCAN+rVV10", "starting_structure": "a calculated one from the Alexandria database"}, "values": {"sites": {"Rb": {"Vzz_1e21_V_per_m2": 2.44, "asymmetry": 0.49, "isotope": "87Rb", "quadrupole_coupling_size_MHz": 7.87, "highest_NQR_line_MHz": 4.09}, "Sc": {"Vzz_1e21_V_per_m2": -3.1, "asymmetry": 0.74, "Vzz_axis": "at 32° to its shortest bond (to Se)", "isotope": "45Sc", "quadrupole_coupling_size_MHz": 16.5, "highest_NQR_line_MHz": 3.32}, "Si": {"Vzz_1e21_V_per_m2": 0.94, "asymmetry": 0.84}, "Se1": {"Vzz_1e21_V_per_m2": 21.8, "asymmetry": 0.35}, "Se2": {"Vzz_1e21_V_per_m2": 24.3, "asymmetry": 0.53}, "Se3": {"Vzz_1e21_V_per_m2": 20.7, "asymmetry": 0.15}}}, "ground_state": {"method": "r²SCAN+rVV10", "program": "dft", "energy_above_hull_meV_per_atom": 30, "magnetic_order": "none"}, "notes_on_the_results": {"notes": ["Where the asymmetry is near 1, Vzz's sign and axis say little."]}, "run_times": {"this_property": ["r²SCAN+rVV10 single point with electric field gradients (14 atoms, 96 k-points): 11 s on 16 vCPUs (Intel Xeon)."]}}